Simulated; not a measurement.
{"formula": "Ba8Pt3Si43", "space_group": "R32", "property": "relaxed structure and formation energy", "method": {"name": "r²SCAN", "program": "dft", "known_error": "On alloys and other crystals with few anions or none in our tests, it missed measured formation enthalpies by 0.05 eV per atom and volumes by 1.5% on average. Its competing phases and elements may have used any of our builds. Put on one zero, their energies agreed within 0.13 meV per atom in nine of ten, but about one magnetic run in fifty ended in another state."}, "notes": ["A learned potential took the relaxation's first steps, and DFT finished it. No distortion of lower symmetry was looked for, except any that an order of spins or orbitals brings, so the crystal may be unstable against one.", "The values with spin–orbit coupling rest on a further run, with no atom moved. All the others leave it out.", "The hull is built from a list of measured and predicted phases of these elements, in the same method. Most of those were relaxed by a learned potential and then loosely by DFT, which in a few left the potential's cell as it was.", "In our tests the cohesive energies of 22 transition metals missed by 0.4 eV per atom on average, and a compound carries its elements' errors in proportion.", "A label such as Ba1 counts that element's sites, in the structure's order.", "The formation energy is relative to bcc Ba, fcc Pt and diamond Si.", "Our list of phases has no other structure of this formula, so none was compared."], "caution": "Some of these results are doubtful; see the notes after them.", "values": {"formation_energy_eV_per_atom": -0.314, "energy_above_hull_meV_per_atom": 0, "cohesive_energy_eV_per_atom": 4.65, "band_gap_eV": 0.0, "states_at_fermi_level_per_eV_per_atom": 0.23, "unenhanced_sommerfeld_coefficient_mJ_per_K2_per_mol_of_atoms": 0.53, "density_g_per_cm3": 4.29, "volume_Å3_per_atom": 20.73, "magnetic_order": "none", "formation_energy_with_spin_orbit_eV_per_atom": -0.314, "band_gap_with_spin_orbit_eV": 0.0, "states_at_fermi_level_with_spin_orbit_per_eV_per_atom": 0.23, "dimensions_of_bonding": 3, "is_polar": false, "nearest_neighbours_Å": {"Si–Si": 2.32, "Pt–Si": 2.35, "Ba–Si": 3.26}, "neighbours": {"Ba1": "20 Si at 3.26 to 3.51 Å", "Ba2": "22 Si at 3.41 to 4.14 Å and 2 Pt at 3.58 Å", "Ba3": "20 Si at 3.39 to 4.03 Å and 2 Pt at 3.58 Å [2 more Si at 4.17 Å]", "Pt": "4 Si at 2.35 Å and 4 Ba at 3.58 Å", "Si1 and Si2": "4 Si at 2.32 to 2.41 Å and 4 Ba (1 at 3.26 to 3.38 and 3 at 3.69 to 4.03 Å) [more Si from 3.82 Å]", "Si3": "4 Si (2 at 2.43 and 2 at 2.45 Å) and 4 Ba (2 at 3.76 and 2 at 3.77 Å)", "Si4 and Si7": "1 Pt at 2.35 Å, 3 Si at 2.40 to 2.54 Å and 4 Ba at 3.39 to 3.84 Å [4 more Si at 3.79 to 3.86 Å]", "Si5 and Si6": "4 Si at 2.39 to 2.54 Å and 3 Ba at 3.39 to 3.62 Å [1 more Ba at 4.14 to 4.17 Å]", "Si8": "4 Si at 2.36 to 2.42 Å, 4 Ba (1 at 3.30 and 3 at 3.70 to 3.87 Å) and 2 Pt at 3.84 and 3.89 Å [9 more Si at 3.80 to 3.90 Å]", "Si9": "4 Si (1 at 2.35, 2 at 2.40 and 1 at 2.42 Å), 4 Ba (1 at 3.34 and 3 at 3.84 to 4.02 Å) and 1 Pt at 3.87 Å [11 more Si at 3.82 to 3.99 Å]"}, "lowest_mixture_of_other_formulas": [{"formula": "Si", "share_of_atoms": 0.5}, {"formula": "BaSi2", "space_group": "Pnma", "share_of_atoms": 0.361, "formation_energy_eV_per_atom": -0.456, "structure_is_from": "the Materials Project"}, {"formula": "BaPt2Si2", "space_group": "C2/c", "share_of_atoms": 0.139, "formation_energy_eV_per_atom": -1.036, "structure_is_by_analogy": true}], "energy_above_that_mixture_meV_per_atom": -6}, "structure": {"cell": {"a": 14.69, "c": 17.969}, "sites": [["Ba", "6c", 0, 0, 0.2475], ["Ba", "9d", 0.2376, 0, 0], ["Ba", "9e", 0.7375, 0, 0.5], ["Pt", "9d", 0.7504, 0, 0], ["Si", "6c", 0, 0, 0.0663], ["Si", "6c", 0, 0, 0.4353], ["Si", "9e", 0.249, 0, 0.5], ["Si", "18f", 0.0185, 0.8535, 0.1048], ["Si", "18f", 0.0258, 0.1658, 0.6088], ["Si", "18f", 0.0635, 0.2435, 0.1882], ["Si", "18f", 0.0625, 0.8132, 0.6867], ["Si", "18f", 0.0868, 0.5422, 0.4765], ["Si", "18f", 0.0876, 0.5434, 0.9797]], "relaxed_in": "r²SCAN", "before_relaxation": {"source": "a guess, made by putting other elements into another crystal's structure, and relaxing or resizing it with learned potentials", "space_group": "R32", "cell": {"a": 14.664, "c": 17.929}, "sites": [["Ba", "6c", 0, 0, 0.248], ["Ba", "9d", 0.2361, 0, 0], ["Ba", "9e", 0.7367, 0, 0.5], ["Pt", "9d", 0.7499, 0, 0], ["Si", "6c", 0, 0, 0.067], ["Si", "6c", 0, 0, 0.4353], ["Si", "9e", 0.2498, 0, 0.5], ["Si", "18f", 0.0195, 0.8543, 0.1062], ["Si", "18f", 0.0234, 0.1641, 0.6081], ["Si", "18f", 0.0631, 0.2435, 0.189], ["Si", "18f", 0.0638, 0.8159, 0.6856], ["Si", "18f", 0.0871, 0.5422, 0.4762], ["Si", "18f", 0.0878, 0.5442, 0.9797]]}}, "notes_on_the_results": {"notes": ["The states at the Fermi level are averaged over about 0.1 eV. Its bands overlap so little that this average may be what gives it most of them, so they and the Sommerfeld coefficient are only rough.", "The relaxed crystal is itself among the listed phases, one built by analogy with a form of Ba₈Ni₃Si₄₃.", "No moments survive from a start with parallel spins.", "It has no gap, as the valence and conduction bands overlap, by at least 0.14 eV.", "With spin–orbit coupling it has no gap, as the valence and conduction bands overlap by at least 0.12 eV. Without it there is none, as they overlap by at least 0.14 eV. The two overlaps come from different k-points, so a change in them needn't all be the coupling's."]}, "run_times": {"relaxation_and_ground_state": ["The learned potential PET-MAD, first guess at the structure, which DFT may not use (54 atoms): 14 s on 4 vCPUs (AMD EPYC).", "r²SCAN single point, 4 runs (54 atoms): from 9 s (32 k-points, light settings) to 65 s (108 k-points) on 16 vCPUs, summing to 2.6 min.", "r²SCAN relaxation (54 atoms, 54 k-points, 5 steps): 83 s on 16 vCPUs (Intel Xeon).", "r²SCAN single point with band energies, 3 runs (54 atoms, 54 k-points): from 49 s (bands at 38 k-points) to 1.9 min (bands at 42 k-points) on 16 vCPUs, summing to 3.7 min.", "r²SCAN single point with density of states (54 atoms, 3×3×3 k-mesh, 6×6×6 k-mesh for the density of states): 64 s on 16 vCPUs (Intel Xeon).", "r²SCAN+SOC single point with density of states (54 atoms, 3×3×3 k-mesh, 6×6×6 k-mesh for the density of states): 3.4 min on 16 vCPUs (Intel Xeon).", "r²SCAN+SOC single point with band energies (54 atoms, 3×3×3 k-mesh, bands at 10 k-points): 56 s on 16 vCPUs (AMD EPYC).", "Together these used 3.5 vCPU-hours."]}}